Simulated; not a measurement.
{"formula": "Ba2GeS4", "space_group": "Pnma", "property": "Seebeck coefficient against doping and temperature", "of": {"carriers": "electrons"}, "method": {"name": "Boltzmann equation at a constant relaxation time, on HSE06's bands with spin–orbit coupling, as our own script fitted them to its levels and r²SCAN's", "program": "The DFT code and BoltzTraP2 26.3.1", "known_error": "In our only tests with gaps over 1 eV in r²SCAN, on three oxides and TiCoSb, whose gaps reach 2.2 eV, it fell short of all 14 measured coefficients, typically by a third. Our checks add no k-points between the lines that a note describes, so a value can occasionally be off by several times what they show, above all where many bands cross near an edge, as in a supercell."}, "notes": ["Each mass is that of one parabolic band with as many electrons and the same conductivity or Seebeck coefficient.", "The values without an axis are for grains of all orientations side by side.", "While one sign of carrier conducts, the coefficient depends on how the relaxation time changes with energy, and not on its length. The second set of values has scattering in proportion to the density of states, which in doped crystals missed measurements by more, nearly always falling short, and sometimes had the wrong sign.", "The highest power factor is sought among the dopings of 10¹⁷ to 10²¹ per cm³ that give the coefficient the carriers' own sign, and leave the Fermi level within 0.5 eV of the gap.", "Doping only moves the Fermi level in the static crystal's bands, which is crude at 10²¹ per cm³. Phonon drag and polarons are left out, and whether the crystal can be so doped or so heated isn't calculated.", "The remaining notes are on the crystal's structure and ground state.", "A real form can lie above another if it is made at high pressure or temperature. DFT can also misrank two forms, as r²SCAN puts rutile above anatase, and hcp Co above bcc.", "The gap in r²SCAN+rVV10 is typically 20 to 30% too narrow, by our tests."], "structure": {"cell": {"a": 8.963, "b": 6.831, "c": 12.279}, "sites": [["Ba", "4c", 0.0186, 0.25, 0.1704], ["Ba", "4c", 0.3738, 0.25, 0.9179], ["Ge", "4c", 0.2725, 0.25, 0.5754], ["S", "4c", 0.0161, 0.25, 0.9048], ["S", "4c", 0.1877, 0.25, 0.4062], ["S", "8d", 0.1743, 0.5131, 0.6471]], "relaxed_in": "r²SCAN+rVV10", "starting_structure": "a measured one from the Crystallography Open Database"}, "values": {"net_doping_per_cm3": [1e+18, 1e+19, 1e+20, 1e+21], "seebeck_coefficient_microvolt_per_K": {"300 K": [-476, -283, -121, -27], "600 K": [-581, -384, -198, -64], "900 K": [-639, -442, -250, -93]}, "seebeck_coefficient_with_scattering_by_density_of_states_microvolt_per_K": {"300 K": [-412, -220, -65, 15], "600 K": [-511, -314, -135, -7], "900 K": [-570, -372, -183, -30]}, "seebeck_coefficient_by_axis_microvolt_per_K": {"a": {"300 K": [-504, -314, -170, -23], "600 K": [-634, -437, -246, -62], "900 K": [-681, -483, -286, -105]}, "b": {"300 K": [-480, -286, -124, -33], "600 K": [-585, -388, -203, -71], "900 K": [-645, -447, -255, -97]}, "c": {"300 K": [-464, -270, -103, -1], "600 K": [-554, -356, -169, -31], "900 K": [-605, -407, -214, -61]}}, "conductivity_over_relaxation_time_1e18_per_ohm_m_s": {"300 K": [0.048, 0.47, 4.3, 27], "600 K": [0.041, 0.41, 3.8, 26], "900 K": [0.035, 0.35, 3.3, 24]}, "conductivity_over_relaxation_time_by_axis_1e18_per_ohm_m_s": {"a": {"300 K": [0.0077, 0.076, 0.85, 12], "600 K": [0.0095, 0.096, 1.0, 11], "900 K": [0.01, 0.1, 1.0, 9.5]}, "b": {"300 K": [0.092, 0.92, 8.5, 57], "600 K": [0.081, 0.81, 7.7, 56], "900 K": [0.071, 0.71, 6.8, 52]}, "c": {"300 K": [0.044, 0.43, 3.5, 12], "600 K": [0.032, 0.32, 2.8, 12], "900 K": [0.024, 0.23, 2.1, 11]}}, "fermi_level_above_the_conduction_band_bottom_eV": {"300 K": [-0.08, -0.01, 0.08, 0.3], "600 K": [-0.22, -0.09, 0.04, 0.29], "900 K": [-0.38, -0.21, -0.01, 0.26]}, "conductivity_mass_in_electron_masses": {"300 K": [0.59, 0.59, 0.66, 1.0], "600 K": [0.69, 0.69, 0.74, 1.1], "900 K": [0.81, 0.81, 0.85, 1.2]}, "seebeck_mass_in_electron_masses": {"300 K": [0.88, 0.89, 0.98, 0.9], "600 K": [0.98, 0.99, 1.0, 1.1], "900 K": [1.0, 1.0, 1.0, 1.1]}, "highest_power_factor_over_relaxation_time_1e10_W_per_m_K2_s": {"300 K": 6.3, "600 K": 16, "900 K": 25}, "doping_at_that_power_factor_per_cm3": {"300 K": 1e+20, "600 K": 2e+20, "900 K": 3e+20}, "seebeck_coefficient_at_that_power_factor_microvolt_per_K": {"300 K": -110, "600 K": -150, "900 K": -160}, "gap_of_these_bands_eV": 3.36}, "ground_state": {"method": "r²SCAN+rVV10", "program": "dft", "energy_above_hull_meV_per_atom": 15, "magnetic_order": "none"}, "notes_on_the_results": {"notes": ["The bands are r²SCAN's, corrected by a fit to HSE06's own levels at 35 k-points. Near the edges the fit misses a point that is left out of it by about 2 meV, on average.", "The bands have a gap of 3.36 eV, against a gap of 2.75 eV in r²SCAN with spin–orbit coupling.", "The sums count the calculated bands' states within 1.2 eV of the band edges, with BoltzTraP2's limit on the Fermi function's argument (fd._FD_XMAX) set to 60. For the second set, our script finds the mean squared velocity at each energy in bins of 0.005 meV, on up to eight randomly shifted k-meshes.", "BoltzTraP2 interpolated the bands from 459 k-points that symmetry leaves distinct, and misses further points near the edges by about 2 meV. The crystal's lattice planes lie up to 12.3 Å apart, so each k-point near a band edge was put on a line of 16 across the zone, at right angles to those planes. As a check, the sums were repeated with lines of half as many, and with a Fourier series that is smoother from one line to the next, each time with other random shifts. That changes the given tables of Seebeck coefficients and conductivities by 4% or less, with a coefficient's size taken as at least 86 μV/K and at most 500.", "The remaining notes are on the crystal's structure and ground state.", "The crystal lies 15 meV per atom above another structure of this formula, one built by analogy with a form of Sr₂GeS₄, in space group P2_1/m."]}, "run_times": {"this_property": ["r²SCAN single point (28 atoms, 18 k-points): 24 s on 4 vCPUs (AMD EPYC).", "r²SCAN single point (28 atoms, 48 k-points): 8 s on 16 vCPUs (AMD EPYC).", "r²SCAN single point with band energies, 2 runs (28 atoms, 18 k-points): 13 s (bands at 19 k-points) and 22 s (bands at 44 k-points) on 16 vCPUs (AMD EPYC).", "r²SCAN+SOC single point with band energies, 7 runs (28 atoms, 18 k-points): from 27 s (bands at 5 k-points) to 85 s (bands at 42 k-points) on 16 vCPUs (AMD EPYC), summing to 6.9 min.", "Gaussian-process model of a hybrid's correction to the bands, 3 runs: 2 to 3 s each on 4 vCPUs (AMD EPYC), summing to 7 s.", "HSE06+SOC single point with band energies, 5 runs (28 atoms, 8 k-points, bands at 6 k-points, light settings): 2.4 to 2.7 min each on 32 vCPUs (AMD EPYC), summing to 12 min.", "r²SCAN+SOC single point with band energies, 5 runs (28 atoms, 18 k-points): from 1.7 min to 2.5 min (both of those: bands at 62 k-points) on 16 vCPUs (Intel Xeon), summing to 11 min.", "BoltzTraP2, band interpolation and Boltzmann transport, 3 runs (28 atoms, 26 bands): from 21 s to 40 s (both of those: 459 irreducible k-points) on 4 vCPUs (Intel Xeon), summing to 83 s.", "Together these used 12 vCPU-hours."]}}